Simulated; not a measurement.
{"formula": "Pt2In14Ga3O8F15", "space_group": "R-3", "property": "elastic stiffness", "method": {"name": "r²SCAN, from the stresses under small strains with the atoms relaxed, at 0 K", "program": "dft", "known_error": "In our tests of r²SCAN on semiconductors and insulators without moments, the bulk modulus was typically 6% from the measured one (167 crystals), and the shear modulus 4%, mostly too high (57)."}, "notes": ["The values leave out spin–orbit coupling.", "The remaining notes are on the crystal's structure and ground state.", "In our tests on compounds of Rh, Ir, Pd, Pt or Au with oxygen or a halogen, the gap in r²SCAN was typically 30 to 50% narrower than HSE06's, which may itself be too wide."], "caution": "Some of these results are doubtful; see the notes after them.", "structure": {"cell": {"a": 7.112, "c": 45.682}, "sites": [["Pt", "6c", 0, 0, 0.1032], ["In", "6c", 0, 0, 0.3502], ["In", "18f", 0.0051, 0.4735, 0.4038], ["In", "18f", 0.0062, 0.5016, 0.1965], ["Ga", "3a", 0, 0, 0], ["Ga", "6c", 0, 0, 0.2001], ["O", "6c", 0, 0, 0.241], ["O", "18f", 0.0502, 0.5259, 0.8527], ["F", "3b", 0, 0, 0.5], ["F", "6c", 0, 0, 0.4457], ["F", "18f", 0.0143, 0.4786, 0.9479], ["F", "18f", 0.093, 0.6139, 0.643]], "relaxed_in": "r²SCAN", "starting_structure": "a calculated one from the Materials Project"}, "values": {"bulk_modulus_GPa": null, "shear_modulus_GPa": null, "young_modulus_GPa": null, "poisson_ratio": null, "elastically_stable": null, "elastic_constants_GPa": null, "density_g_per_cm3": 6.52}, "ground_state": {"method": "r²SCAN", "program": "dft", "energy_above_hull_meV_per_atom": 0, "magnetic_order": "none"}, "notes_on_the_results": {"notes": ["A strain of about 1% moves atoms by up to 0.16 Å, too far for the stresses to be taken as linear in it, so there are no reliable elastic constants. The crystal is very soft along that motion, or unstable. Atoms of the site F4, counting that element's sites in the structure's order, move furthest, one of them roughly along b, under the strain ε₁ = +0.3%, ε₂ = +0.7%, ε₆ = −0.9% (x along a and y in the plane of a and b).", "A linear fit to the stresses all the same gives, in GPa, C₁₁ = 120, C₁₂ = 38.1, C₁₃ = 42.0, C₃₃ = 120, C₄₄ = 35.2, C₁₄ = −2.9, C₁₅ = 4.1 (atoms relaxed under strains of about 1%, x along a and y in the plane of a and b). Hill's mean of those gives a bulk modulus of 67.0 GPa and a shear modulus of 37.7 GPa. These numbers may be far off, and don't count as results."]}, "run_times": {"this_property": ["r²SCAN relaxation in a fixed cell for the elastic constants, 4 runs (42 atoms, 32 k-points, 7 steps): 95 s to 2.0 min each on 16 vCPUs (Intel Xeon), summing to 7.0 min."]}}